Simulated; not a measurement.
{"step": "CuI* + BH2* → Cu* + BH2I*", "face": "Cu(111)", "about": "Part of a network of reactions for the thermal atomic layer deposition of Cu on itself. The slab was cut from the crystal at rev-vdW-DF2's lattice (a = 3.608 Å), and is 6.2 Å thick, with its lowest 50% of atoms held. In rev-vdW-DF2's tests of this slab with Cl, CO and an adatom, a finer k-mesh than the energies' moved an energy of adsorption by up to 0.02 eV (1.4%), a wider cell (where the site was the same) by 0.03 eV (2.2%), and more held layers by 0.04 eV (3.0%), where the percentages are of those energies' mean size.", "method": "Plane-wave PAW DFT in our DFT code. rev-vdW-DF2 made the structures and vibrations, from starts that learned potentials proposed, and r²SCAN+rVV10, optB88-vdW and RPBE are single points on those structures. optB88-vdW is close kin to rev-vdW-DF2, so their agreement shows little, and RPBE has no dispersion, so it binds large fragments too weakly. A star marks what is adsorbed. Each fragment is alone in its cell on a clean face, where a film that grows is crowded and rough. Energies are electronic, with no zero-point energy unless they say so. The slab is Cu64, with its lowest 32 atoms held, in a cell of 0.90 nm² by 22.5 Å, with a dipole correction. Its k-mesh is 2×2 shifted for structures and 4×4 shifted for energies, which are extrapolated from a Gaussian smearing of 0.2 eV. Each energy had a search for lower electronic states. rev-vdW-DF2's also tested for a magnet, and the other methods have spin only where it found one. Wavenumbers are with the slab held still, so by the reduced mass the stretch of a bond to one of its atoms is too low, by up to about half where that atom is much the lighter. Reactants and products are each at their lowest found, and apart, from runs that aren't among those timed here. For a metal complex that any cycle doses, a whole silane, H2, O2, O3 and N2O, that is only among the forms in which it lands from the gas. Atoms count as bonded within 1.22 times the sum of their covalent radii plus 0.1 Å, and hollows of different stacking aren't told apart.", "search": "The learned potential PET-MAD began 36 scans and 80 guesses with the bonds half made, and refined the lowest. DFT tried 1 of the lowest paths, and a lower one may exist. Moves between sites and conformers are taken to be faster than the step. One calculator jumped between all these structures, which is the likely cause of any warning on its trajectory's energy.", "known_errors": ["Against 15 barriers of small molecules on Ru, Rh, Ir and NiAl, derived from measurements (three are those of functionals that match molecular beams, one of them RPBE), the mean absolute error was 0.41 eV (46% of the mean size) in rev-vdW-DF2, 0.50 (55%) in r²SCAN+rVV10, 0.35 (39%) in optB88-vdW and 0.16 (18%) in RPBE. On average rev-vdW-DF2 put the 7 from the gas 0.56 eV (77%) too low, the 5 splittings on the surface 0.29 eV (31%) too low and the 3 recombinations 0.28 eV (22%) too high. In rev-vdW-DF2, 29 differences between them of over 0.2 eV (0.87 on average) were 58% off, and 86% had the right sign. So rev-vdW-DF2 missed our pass mark (0.2 eV and 25%, with differences under 50% off and 85% right in sign). RPBE met it. Trends between faces are barely tested. No measured case had a halogen, a precursor or a large ligand, or was on Mo or a silicide.", "In all 26 whole reactions that were checked against tabulated enthalpies (of metal halides, carbonyls and RuO₄), all four methods put the way from the gaseous precursor to the film too far uphill, by a mean 1.6 to 1.9 eV a molecule (47% to 57% of the mean size). Their spread doesn't show this error, and how it's shared among the steps is unknown.", "A random 162 steps were searched again on PET-MAD alone, about three times as hard and from another seed. In rev-vdW-DF2 its top was over 0.1 eV lower (about 14% of a typical barrier) in 24, and that much higher in 11. Only 10 of the lower ones were converged saddles that lead to the products, and those were at most 0.5 eV lower.", "As a test of the program alone, VASP made r²SCAN+rVV10 single points on the same structures for 1099 steps of smaller fragments without spin. Its barriers differed from our DFT code's by a mean 0.004 eV (0.6% of their mean size), and by at most 0.03."], "outcome": "In DFT a rough band between a minimum of the reactants and one of the products showed no saddle above both, so the top is the highest minimum on it.", "top_above_the_reactants_eV": {"rev-vdW-DF2": 0.23, "r²SCAN+rVV10": 0.32, "optB88-vdW": 0.24, "RPBE": 0.3, "range": "0.09 eV, 33% of their mean size (0.09 eV without RPBE)"}, "rates": {"about": "By transition-state theory, at kT/h over the highest in free energy of the top and the two sides, with no tunnelling, diffusion or count of equivalent paths. Where two fragments meet, a constant is per site, and is to be multiplied by both coverages. The adsorbate's atoms vibrate harmonically on a rigid slab, with imaginary modes and those under 50 cm⁻¹ raised to that, which understates the entropy of what is loosely bound.", "°C": [200, 300, 400], "forward": {"rev-vdW-DF2_zero_point_change_to_the_top_eV": 0.02, "rev-vdW-DF2_prefactor_over_the_top_at_300_°C_per_s": "1.0e+13", "log10_rate_constant_per_s": {"rev-vdW-DF2": [10.2, 10.7, 11.1], "r²SCAN+rVV10": [9.3, 10.0, 10.5], "optB88-vdW": [10.1, 10.7, 11.1], "RPBE": [9.5, 10.2, 10.7], "range": [0.9, 0.7, 0.6], "range_without_RPBE": [0.9, 0.7, 0.6]}}}, "in_rev-vdW-DF2": {"apart": {"CuI*": "Cu to 3 Cu; I to 2 Cu", "BH2*": "B to 3 Cu; H to 1 Cu", "Cu*": "Cu to 3 Cu"}, "along_the_path": {"before": {"eV_against_the_top_on_the_structures_mesh": -0.19, "parting_Cu1–I2_Å": 2.57, "forming_I2–B3_Å": 3.67, "bonded": "Cu to 3 Cu; I to 2 Cu; B to 3 Cu; H to 1 Cu"}, "top": {"eV_against_the_top_on_the_structures_mesh": 0.0, "parting_Cu1–I2_Å": 3.67, "forming_I2–B3_Å": 2.51, "bonded": "Cu to 3 Cu; I to 3 Cu; B to 3 Cu"}, "after": {"eV_against_the_top_on_the_structures_mesh": 0.0, "parting_Cu1–I2_Å": 3.67, "forming_I2–B3_Å": 2.51, "bonded": "Cu to 3 Cu; I to 3 Cu; B to 3 Cu"}}, "at_the_top": {"bonds_to_the_slab_Å": {"Cu1–Cu(s)": [2.37, 2.38, 2.4], "I2–Cu(s)": [2.67, 2.86, 3.06], "B3–Cu(s)": [2.11, 2.2, 2.2]}, "own_bonds_Å": {"I2–B3": 2.51, "B3–H4": 1.21, "B3–H5": 1.24}, "bader_charge_e": -0.35, "bader_charges_e": {"Cu1": 0.03, "I2": -0.21, "B3": 0.91, "H4": -0.55, "H5": -0.53}, "work_function_eV": {"clean": 5.02, "with_it": 4.62}, "d_band_centre_of_the_bonded_atoms_when_clean_eV": -2.44, "largest_move_of_a_slab_atom_Å": 0.07, "wavenumbers_cm-1": "12 33 82 87 92 180 219 261 359 440 660 771 1049 2219 2506", "structure_Å": "Cu1 0.00 0.00 1.83; I2 -2.16 -2.90 2.44; B3 -1.38 -5.15 1.64; H4 -0.47 -5.36 2.40; H5 -2.42 -5.76 1.91; Cu(s) 1.28 0.80 -0.02; Cu(s) 0.02 -1.43 -0.05; Cu(s) -1.31 0.82 0.00; Cu(s) -3.89 -3.60 0.00; Cu(s) -2.56 -1.39 0.04; Cu(s) -1.25 -3.65 0.04; Cu(s) -2.57 -5.86 0.05; Cu(s) 0.00 -5.81 0.06"}}, "notes": ["BH2I* has no energy, as it relaxed to BH2* + I*."], "run_times": ["a search for a fragment's poses with the learned potential PET-MAD (66 atoms): 137 s on 16 vCPUs (AMD EPYC).", "a search for a step's saddles with the learned potential PET-MAD (69 atoms): 2,055 s on 16 vCPUs (AMD EPYC).", "rev-vdW-DF2 search for a saddle and its ends in our DFT code, with the learned potential PET-MAD choosing the steps (69 atoms): 802 s on 16 vCPUs (Intel Xeon).", "rev-vdW-DF2 relaxation of a slab in our DFT code (64 atoms): 33 s on 16 vCPUs (AMD EPYC).", "rev-vdW-DF2 single point on a slab in our DFT code, with a search for lower electronic states, 3 runs (64 to 69 atoms): 61 to 339 s each on 16 vCPUs (AMD EPYC, Intel Xeon).", "r²SCAN+rVV10 single point on a slab in our DFT code, with a search for lower electronic states, 2 runs (64 to 69 atoms): 156 to 236 s each on 16 vCPUs (AMD EPYC).", "optB88-vdW single point on a slab in our DFT code, with a search for lower electronic states, 2 runs (64 to 69 atoms): 51 to 114 s each on 16 vCPUs (AMD EPYC, Intel Xeon).", "RPBE single point on a slab in our DFT code, with a search for lower electronic states, 2 runs (64 to 69 atoms): 42 to 110 s each on 16 vCPUs (AMD EPYC, Intel Xeon).", "rev-vdW-DF2 force constants of an adsorbate by finite differences in our DFT code (69 atoms): 980 s on 16 vCPUs (Intel Xeon)."]}